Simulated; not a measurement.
{"formula": "Rb3Bi2UTe6", "space_group": "C2/m", "property": "band gap", "method": {"name": "HSE06, without phonons or spin–orbit coupling", "program": "dft", "known_error": "We have no test on such magnets, and in our tests on four magnetic dioxides of actinides HSE06 missed the measured gap by 0.3 eV on average."}, "notes": ["Whether the gap is direct is judged in the zone of the magnetic cell, which is twice as large as the crystal's primitive cell and folds its bands.", "Spin–orbit coupling, which is left out, may narrow or close this gap.", "In our tests on 266 insulators with bismuth, it took 0.45 eV off the gap in the median, and up to 1.7.", "HSE06 with spin–orbit coupling isn't set up here for magnets.", "The remaining notes are on the crystal's structure and ground state.", "A partly filled 5f shell has several states in r²SCAN, and a calculation can end in one that is up to 0.1 eV per atom above the lowest, with another gap and another ranking of the magnetic orders.", "The ground state's moments on uranium are the spins alone, without the orbital moments that spin–orbit coupling brings. The real moments on uranium, and their order, may be quite different, or they may vanish.", "r²SCAN+rVV10 can choose the wrong magnetic order, or give one to a crystal that really has none."], "structure": {"cell": {"a": 7.967, "b": 13.799, "c": 8.847, "beta": 107.47}, "sites": [["Rb", "2a", 0, 0, 0], ["Rb", "4g", 0, 0.3334, 0], ["Bi", "4h", 0, 0.1667, 0.5], ["U", "2d", 0, 0.5, 0.5], ["Te", "4i", 0.2326, 0, 0.7056], ["Te", "8j", 0.2365, 0.332, 0.7057]], "relaxed_in": "r²SCAN+rVV10", "starting_structure": "a calculated one from the Alexandria database"}, "values": {"band_gap_eV": 1.5, "gap_type": "indirect, but nearly direct", "least_direct_gap_eV": 1.52, "band_gap_with_spin_orbit_eV": null}, "ground_state": {"method": "r²SCAN+rVV10", "program": "dft", "energy_above_hull_meV_per_atom": 1, "band_gap_eV": 0.63, "band_gap_with_spin_orbit_eV": 0.0, "magnetic_order": "antiferromagnetic"}, "run_times": {"this_property": ["HSE06 single point with band energies, 2 runs (24 atoms, 6 k-points, bands at 8 k-points, spin-polarised): 41 to 52 min each on 32 vCPUs (Intel Xeon).", "PBEsol+U single point, 2 runs (24 atoms, 4 k-points, spin-polarised): 46 s to 24 min each on 4 vCPUs (Intel Xeon).", "PBEsol+U search for the lowest filling of the orbitals (24 atoms, 4 k-points, spin-polarised, light settings): 11 min on 4 vCPUs (Intel Xeon).", "Together these used 52 vCPU-hours."]}}